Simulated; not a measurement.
{"formula": "BaNd2Sc2O7", "space_group": "P4_2/mnm", "property": "band gap", "method": {"name": "HSE06, without phonons or spin–orbit coupling", "program": "our DFT code", "known_error": "In our tests on crystals other than halides to which it gave 4 to 6 eV, HSE06 missed 14 measured band gaps by 0.4 eV on average, nearly always too narrow, and 28 edges of absorption by as much, either way."}, "notes": ["HSE06's band edges were sought on its k-mesh, at points where the ground state's bands lie at or near their edges, and where its own levels pointed to a narrower gap. So a place that symmetry doesn't fix is usually taken from those bands, and is only rough.", "Real 4f levels can lie within the gap, and absorb light below it.", "Coordinates of k are in the reciprocal axes of the conventional cell.", "The remaining notes are on the crystal's structure and ground state.", "Nd is calculated as trivalent, with its 4f electrons held in the core, so their moment and levels are left out. Its PAW file is pslibrary's, regenerated with an added f projector that was set by agreement with VASP."], "structure": {"cell": {"a": 5.803, "c": 20.348}, "sites": [["Ba", "4f", 0.2401, 0.2401, 0], ["Nd", "8j", 0.2256, 0.2256, 0.184], ["Sc", "8j", 0.2428, 0.2428, 0.3986], ["O", "4e", 0, 0, 0.0941], ["O", "4e", 0, 0, 0.3715], ["O", "4g", 0.2842, 0.7158, 0], ["O", "8h", 0, 0.5, 0.1131], ["O", "8j", 0.3123, 0.3123, 0.2908]], "relaxed_in": "r²SCAN", "starting_structure": "a calculated one from the Materials Project"}, "values": {"band_gap_eV": 5.16, "gap_type": "indirect", "valence_top_at": "near k = (0.26, 0.26, 0)", "conduction_bottom_at": "Γ", "least_direct_gap_eV": 5.28, "least_direct_gap_at": "Γ"}, "ground_state": {"method": "r²SCAN", "program": "our DFT code", "energy_above_hull_meV_per_atom": 0, "band_gap_eV": 4.1, "magnetic_order_without_4f_moments": "none"}, "run_times": {"this_property": ["Our DFT code, HSE06 single point with band energies (48 atoms, 16 k-points, bands at 4 k-points): 5.0 min on 32 vCPUs (AMD EPYC)."]}}